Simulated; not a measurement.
{"film": "amorphous In–Ga oxide (In:Ga = 1:1)", "defect": "an oxygen vacancy", "method": "Plane-wave PAW DFT in VASP 6.6.1, with the potentials In_d, Ga_d_GW, Zn, O and H, at 450 eV, in a periodic amorphous cell of about 72 metal atoms, made self-consistent at the one k-point (¼, ¼, ¼). Each run begins with a rough one in PBEsol, which in a charged cell gives a BRMIX warning, as it starts from neutral atoms. Every run is a single point at a structure that r²SCAN relaxed in our DFT code, in a cell that a learned potential had quenched. A defect's structure is a minimum from a search about one site. It needn't be the lowest there, nor its charge the stable one. The cell has one defect for about 100 O, and a uniform background cancels any charge. Its O are matched to the perfect film's by the least movement, which also names any vacant site, and a distance from the defect is from the nearest of that site and its H. The O K edge is the absorption of X-rays by one O's 1s electron, in the dipole approximation, as the mean of three polarisations. The cell is made self-consistent, without spin, with a whole 1s electron or half of one taken from that O and from the cell, in the meta-GGA r²SCAN or LAK. With that density held, the empty levels are found at four special k-points. A line's energy is its level, plus the cost in total energy of the whole hole in the same functional, plus one constant for each method, which puts crystalline ZnO's highest peak at 537.6 eV, the median of seven published spectra, which span 1.1 eV. Lines are Gaussians, 1 eV wide at half height, and there are no vibrations or excitations of a second electron. Everything is for 528 to 548 eV. The edge is where the cross-section first reaches 0.25 Mb, the mean energy is weighted by it, and a peak is a maximum that stands out by 3% of the highest. An initial-state shift is the depth of r²SCAN's 1s level with no hole, less the mean in the perfect cell. For that, the levels of the half of the atoms that lie furthest from the defect are aligned with the perfect cell's. The O is the hydroxyl's, or at a vacancy the one within 4 Å whose level the vacancy changes most, up or down. It's compared with the O at the same site of the perfect film. A film's spectrum would be the mean over all its O. In, Ga and Zn count as bonded to O within 2.65, 2.35 and 2.5 Å, and to H within 2.45, 2.2 and 2.25, and H to O within 1.3.", "film's_making": "The film is modelled by 8 cubic, periodic and stoichiometric cells of 180 atoms, with no surface and no hydrogen of their own. A learned potential cooled each from a melt, at 10 K/ps from 1,900 to 700 K, at no pressure. r²SCAN relaxed the cells to zero pressure, though a cube keeps a shear stress of about 1 GPa, and aged them: it put a vacancy (neutral, and +2) or a proton at each O, or a hydride beside each metal atom, relaxed, undid that and relaxed again, and kept any form that was over 0.04 eV lower with no O–O or metal–metal bond. A wider search can still find lower ones. A sputtered or ALD film isn't made so, and its structure may differ.", "known_errors": "At three sites in r²SCAN with a whole hole, a 3×3×3 mesh in place of the four k-points changed the cross-section by 1% on average, and moved the edge and peaks by at most 0.1 eV, though a faint peak can come or go. No larger cell was tried, and no second code has repeated a spectrum.", "lab_check": "Six measured peaks of crystalline β-Ga₂O₃, In₂O₃ and Mg(OH)₂ were compared with our nearest ones. On the scale that we had fixed beforehand, from the highest peaks of ZnO and MgO, r²SCAN's with a whole hole were 1.0 eV off on average, or 30% of the peaks' spacing, which misses our bar of 15%. That matched different peaks of MgO, so after seeing the spectra we set the scale here on ZnO alone. On it the miss is 0.5 eV (15%) with a whole hole in either functional, which is no fresh test. Half a hole does as well on the oxides, but gives no separate first peak in the hydroxide. The heights weren't checked, and we found no measured spectrum of a film like these or of a defect.", "series": "O K edges: oxygen vacancies in amorphous In–Ga oxide (In:Ga = 1:1)", "cell": {"name": "cell 8, site 88", "atoms_with_no_defect": "In36 Ga36 O108", "side_Å": 13.16, "film's_density_g/cm³": 6.02}, "charge": "0", "metals_about_the_vacant_site_in_the_perfect_film": "In3Ga", "atoms_within_4_Å_of_the_defect_or_described_below,_by_their_numbers_in_this_cell,_xyz_in_Å": "the vacant site: 0.00 0.00 0.00; Ga 69: -0.56 0.59 1.29; In 22: 1.87 0.11 -0.55; O 136: -2.16 -0.38 0.84; In 31: -1.64 -1.54 -0.89; In 0: -0.53 1.70 -1.70; O 147: -1.23 2.32 0.36; O 156: -1.73 0.08 -2.17; O 94: 1.37 2.15 -1.10; O 130: -0.47 -0.94 2.65; O 178: 2.58 -1.32 0.92; O 128: 1.39 -0.16 -2.73; O 80: -0.04 -2.58 -1.73; O 135: 0.01 1.91 2.54; Ga 57: -1.94 -2.02 2.05; In 20: 1.61 -1.62 2.75; O 103: -1.61 -3.14 0.60; Ga 48: 0.78 -1.80 -3.20", "about_this_form": ["In r²SCAN this form's highest filled level lies 0.3 to 0.7 eV under the conduction edge. "], "O": "atom 156", "is": "the most changed O within 4 Å", "neighbours_(and_how_many_O_each_metal_has)": "In at 2.06 Å (5 O), In at 2.06 Å (5 O), In at 2.11 Å (6 O)", "from_the_defect_Å": 2.77, "in_the_perfect_film": "In at 2.07 Å (5 O), In at 2.09 Å (6 O), In at 2.09 Å (6 O)", "moved_from_there_Å": 0.08, "initial-state_shift_in_r²SCAN_eV": 0.0, "of_which_the_change_from_the_perfect_film_eV": 0.28, "absorption_in_the_perfect_film": {"cross-section_in_Mb_at_every_0.5_eV_from_528_eV": {"r²SCAN, whole hole": "0.00 0.00 0.00 0.00 0.01 0.03 0.11 0.30 0.61 0.92 1.02 0.96 0.78 0.61 0.60 0.62 0.56 0.51 0.45 0.50 0.68 0.75 0.67 0.59 0.53 0.49 0.48 0.49 0.45 0.42 0.39 0.36 0.34 0.34 0.33 0.34 0.35 0.36 0.37 0.40 0.40", "r²SCAN, half a hole": "0.00 0.00 0.00 0.00 0.02 0.06 0.15 0.31 0.56 0.80 1.06 1.15 0.96 0.77 0.76 0.76 0.67 0.55 0.50 0.61 0.78 0.86 0.80 0.72 0.66 0.64 0.66 0.62 0.56 0.53 0.48 0.43 0.41 0.39 0.38 0.38 0.39 0.39 0.42 0.43 0.41", "LAK, whole hole": "0.00 0.00 0.00 0.00 0.01 0.04 0.13 0.32 0.63 0.91 0.99 0.93 0.78 0.65 0.64 0.61 0.53 0.49 0.43 0.47 0.65 0.71 0.63 0.57 0.50 0.45 0.45 0.47 0.45 0.42 0.40 0.37 0.35 0.34 0.32 0.33 0.35 0.36 0.38 0.39 0.39"}, "peaks_in_eV_(and_Mb)": {"r²SCAN, whole hole": "533.0 (1.02), 535.3 (0.62), 538.4 (0.75)", "r²SCAN, half a hole": "533.4 (1.16), 538.5 (0.86)", "LAK, whole hole": "532.9 (0.99), 538.4 (0.71)"}, "edge_eV": {"r²SCAN, whole hole": 531.39, "r²SCAN, half a hole": 531.34, "LAK, whole hole": 531.35}, "mean_energy_eV": {"r²SCAN, whole hole": 538.38, "r²SCAN, half a hole": 538.49, "LAK, whole hole": 538.35}}, "absorption_with_the_defect": {"cross-section_in_Mb_at_every_0.5_eV_from_528_eV": {"r²SCAN, whole hole": "0.00 0.00 0.00 0.00 0.00 0.02 0.09 0.32 0.76 1.13 1.06 0.80 0.63 0.57 0.59 0.61 0.60 0.57 0.51 0.48 0.54 0.57 0.57 0.57 0.54 0.54 0.56 0.56 0.49 0.40 0.36 0.35 0.33 0.34 0.33 0.33 0.36 0.37 0.37 0.37 0.37", "r²SCAN, half a hole": "0.00 0.00 0.00 0.00 0.01 0.06 0.16 0.39 0.79 1.04 1.09 0.99 0.82 0.74 0.73 0.74 0.71 0.62 0.56 0.61 0.66 0.67 0.67 0.66 0.65 0.69 0.73 0.68 0.56 0.49 0.46 0.42 0.40 0.38 0.37 0.39 0.41 0.41 0.40 0.39 0.37", "LAK, whole hole": "0.00 0.00 0.00 0.00 0.00 0.02 0.11 0.34 0.78 1.11 1.02 0.76 0.62 0.59 0.60 0.60 0.58 0.55 0.50 0.47 0.52 0.54 0.53 0.53 0.51 0.50 0.52 0.53 0.49 0.41 0.37 0.35 0.34 0.33 0.32 0.32 0.35 0.37 0.36 0.37 0.37"}, "peaks_in_eV_(and_Mb)": {"r²SCAN, whole hole": "532.6 (1.15), 535.6 (0.61), 539.3 (0.57)", "r²SCAN, half a hole": "532.9 (1.09), 541.0 (0.73), 546.1 (0.41)", "LAK, whole hole": "532.6 (1.13), 538.3 (0.54)"}, "edge_eV": {"r²SCAN, whole hole": 531.38, "r²SCAN, half a hole": 531.25, "LAK, whole hole": 531.35}, "mean_energy_eV": {"r²SCAN, whole hole": 538.33, "r²SCAN, half a hole": 538.35, "LAK, whole hole": 538.31}}, "change_from_the_perfect_film_eV": {"edge": {"r²SCAN, whole hole": -0.01, "r²SCAN, half a hole": -0.09, "LAK, whole hole": 0.0}, "mean energy": {"r²SCAN, whole hole": -0.05, "r²SCAN, half a hole": -0.13, "LAK, whole hole": -0.04}}, "run_times": ["r²SCAN ground state, with core levels and field gradients, in VASP, 2 runs (179 to 180 atoms): 639 to 702 s each on 16 vCPUs (AMD EPYC).", "r²SCAN single point with a core hole, and its absorption at that density, in VASP, 2 runs (179 to 180 atoms): 2,825 to 2,910 s each on 16 vCPUs (AMD EPYC).", "r²SCAN single point with half a core hole, and its absorption at that density, in VASP, 2 runs (179 to 180 atoms): 1,739 to 2,180 s each on 16 vCPUs (AMD EPYC).", "LAK single point with a core hole, and its absorption at that density, in VASP, 2 runs (179 to 180 atoms): 3,156 to 4,316 s each on 16 vCPUs (AMD EPYC).", "LAK ground state, with core levels and field gradients, in VASP, 2 runs (179 to 180 atoms): 695 to 1,141 s each on 16 vCPUs (Intel Xeon)."]}